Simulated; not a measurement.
{"film": "Mo", "face": "Mo(111)", "precursor": "MoO2Cl2", "co_reactants": ["B2H6"], "about": "A calculated cycle of thermal atomic layer deposition (ALD), in growth on one face of the film itself, so it says nothing of nucleation on another material. Its values are calculated, and use a measurement only where they say so. The precursor and the process may never have been tried, and volatility wasn't calculated. * marks an adsorbed species, (g) a gas and (s) a solid. Formulas show which atoms are joined, and no multiple bonds.", "caveat": "In rev-vdW-DF2's tests of this slab with Cl, CO and an adatom, a finer k-mesh than the energies' moved an energy of adsorption by up to 0.03 eV (1.5%), a wider cell (where the site was the same) by 0.010 eV (0.6%), and more held layers by 0.06 eV (3.7%), where the percentages are of those energies' mean size.", "series": ["Thermal ALD on Mo(111) with B2H6, in which the metal's precursor changes", "Thermal ALD on Mo(111) from MoO2Cl2, in which the co-reactant changes", "Thermal ALD from MoO2Cl2 and B2H6, in which the film or its face changes"], "conditions": "MoO2Cl2 at 10 Pa for 2 s, then B2H6 at 100 Pa for 10 s, each followed by 5 s in vacuum. Single BH3 units are in equilibrium with larger molecules, which are taken to land as such units with no barrier.", "method": {"slab": "The slab was cut from the crystal at rev-vdW-DF2's lattice (a = 3.149 Å), and is 9.7 Å thick, with its lowest 50% of atoms held. In rev-vdW-DF2 its surface energy is 8% above that of the lowest face that was tried, (110).", "dft": "Plane-wave PAW DFT in our DFT code. Each adsorbed fragment and each step was calculated alone on a slab about 11 to 14 Å wide. Learned potentials proposed poses and paths, and rev-vdW-DF2 gave the structures and the adsorbates' harmonic vibrations. r²SCAN+rVV10, optB88-vdW and RPBE are single points on those. optB88-vdW is close kin to rev-vdW-DF2, so their agreement shows little. RPBE has no dispersion, and can leave a molecule unbound on those structures, which acts as a false barrier to its landing, so its kinetics means little for bulky precursors.", "network": "The steps were listed by rule: the loss of each ligand, the scissions of small fragments, chosen transfers of H and of ligands, and the ways to volatile products. A step outside that list may be faster. A metal complex or silane that any of our cycles doses is taken only in the pose in which it lands, even where a step makes it on the face. Some have a form that is lower by 0.2 to about 2 eV, so such a step can be far too slow.", "rates": "Harmonic transition-state theory, on the adsorbates' own modes less a saddle's lowest, with those under 50 cm⁻¹ raised to that, and ideal gases with their full entropy. There's no tunnelling, and equivalent paths count once. Diffusion and a molecule's landing in its adsorbed state are assumed to have no barrier. An atom joins or leaves a solid, with no barrier, as a bare adatom. On a flat face a lone one usually lies well above the solid, so the last ligand may leave more easily at a real step or island. A metal atom can also do so with one of the face's O, as at a kink, and in a further run with one halogen. Either can give etching, which may or may not be real. Where DFT's layers of a compound film's own elements, or of Al or Zn, gather into islands, atoms also pass straight between those and the solids, which can speed etching as well as growth, though a step's values are a lone adatom's. Other atoms first have to leave theirs.", "simulation": "Our own mean-field rate equations, with 15 sites a nm² and nothing fitted to measurements, ran from the clean face for up to 100 cycles. Residues can go on building up for thousands, so even a growth that isn't marked as still changing may later fall, or stop. By-products never return, one with a metal, Si or B but no C or H leaves no faster than its vapour pressure in that functional allows (where it isn't also a reactant, and the calculated solids and 100 Pa of O2 can make it up; RPBE's is often many powers of ten above the others', and can give false etching), and the face keeps its structure. In a cycle, residues stay on top and block the face, and a solid that their chemical potentials favour is only noted. The precursor was also run by itself, on the steps that all its cycles on this face share, and once more with its metal's carbides, nitrides, oxides and phosphides free to grow and one atomic layer of the film within reach. Any carbon of its own can also become graphite, with no barrier, in a third such run, and in no other. In those three its own O, and its N except on a nitride, are crowded as its other fragments are. No other solid has a surface of its own, so the model can miss the growth of an oxide that ends a real window. The cycles ended sooner only where they repeated exactly, or were very slow to integrate. Any others are marked as still changing if their deposit varied by over 5% plus 0.005 atoms a nm² in the last 30, unless they swing. A swing's mean can depend on the time steps. Si or B that nothing takes up stays adsorbed, so its dose limits itself by assumption. Bare foreign adatoms that are under 1e-20 a site name no solid, unless the face also holds islands of them, or bare carbon chains.", "crowding": "A fragment's binding weakens as in DFT's layers of it, or of one with the same two or more atoms other than H, and steeply beyond the densest, which a small cell can make too sharp for a large ligand. Any other, and NH3, is raised by the layer's spreading pressure times its van der Waals footprint, and if it's volatile by at most its binding. Any attraction in DFT's layers is left out, unless single atoms gather into islands. A gas with a calculated vapour pressure counts as volatile above 1e-4 Pa, a sharp switch that can itself start or stop the growth. Only this cycle's own layers lend their curves, so another cycle on this face may crowd the same fragment differently. A molecule that may lie on top of the layer takes almost no room, so one that evaporates slowly can pile up past a layer. A metal complex's saddle is raised as its reactants are, and any other by the mean of its two sides. There are no hydrogen bonds between unlike species, so NH3 and H2O are hindered too much. In 5678 of our rev-vdW-DF2 calculations of a fragment or a saddle in a layer of another, made after this rule was chosen, the mean rise was 0.52 eV, and 0.80 eV by this rule, whose mean error was 0.50 eV (77% of the rises' mean size). 40% of those layers were of O, CO, Cl or F, and 75% on pure metals. A full layer can jam, since a step's products need their whole size in it, which can give a false lack of growth. Growth can be very sensitive to those sizes: making one residue 7% smaller cut one cycle's a hundredfold, and giving fragments that differ only in H their own sizes, in place of one, moved some onsets by over 200 K, in several functionals alike. The model also assumes that H crowds only H, that bare metal atoms crowd only each other, that a co-reactant's own O, N, halogen, Si, B, Al or Zn species crowd only each other (but for O beside a halide or oxide precursor), and that all the rest crowd each other. In DFT's layers those groups do crowd each other. The assumption stands in for a real layer's defects and for reactions on top of it, so the groups' amounts can add up to more than a real face holds. One further run has a single group. MoO and MoOH take MoO2's curve, scaled by their footprints. B with one or two H or halogens and no layer of its own is assumed to be crowded as B is, since by its footprint a full layer of B could never leave."}, "checks_against_measurements": ["This model missed our pass mark against published processes (70% of each outcome right, and temperatures within 50 K, better than guessing their median and 75% in order). So did an earlier version, whose cases guided its changes. It ran at its own doses, on flat faces, and is fitted to no case, but wasn't built blind to any. Growth counted, self-limited or not, at any temperature that the paper tried, unless one foreign solid stayed favoured. The figures are rev-vdW-DF2's. Its new cases are too few for a pass. Of 6 processes that grew the metal, it grew it in 3, but all of those are just old cases with one more dose. In 6 that grew an oxide or a nitride, it grew no metal, but nothing else either. For 7 precursors, its temperatures of decomposition were a mean 219 K from the published ones (42% of the absolute temperature; +162 K with its sign), or 120 K (23%; +40 K) if their carbon can become graphite, against 85 K for guessing their median. Many of the published ones are only upper bounds, and one is disputed. On the old cases, which are no test of the changes, it grew the metal in 19 of the 24 that did (RPBE in 4, and rev-vdW-DF2 in 2 if every adsorbate crowds every other), and wrongly in 3 of the 11 that didn't. It was off by 78 K (16%; +58 K) in 18 lowest reported temperatures of growth, against 47 K for guessing, and by 267 K (50%; +255 K) in 8 of decomposition, or 126 K (24%; +37 K) with graphite, against 86 K. Temperatures outside 50 to 650 °C count as those ends, and without graphite 9 of the 15 precursors didn't decompose below 650 °C. Most of the processes that grew the metal burn the ligands of Ru, Rh or Ir, and none confirms the model's growth from a chloride, or of a silicide or an aluminide.", "The model also missed our pass mark on published processes for Co, Cu, Ni, Pt, W and four nitrides, with no silicide or aluminide among them. They were listed beforehand, but the model was then changed after runs on closely related cycles, and a few weren't calculated. In rev-vdW-DF2 it grew the metal in 13 of 15 that did (7 if every adsorbate crowds every other, and 4 in RPBE), though two of those were only a Cu precursor's own decomposition. The count stayed at 13 until more of nitrogen's steps were added, which made it 14, but that came after these results had been seen, so the gain is no test. It grew the metal in just 2 of 12 more that had been set aside as poorer tests. It grew a conducting nitride in 2 of 10 that did, and only from 450 °C. Of 28 that gave an oxide, another nitride or nothing, it wrongly grew the conductor in 11 (4 with that crowding), and nothing in 14. With O₂ or O₃ as the only co-reactant, all 12 processes of Co, Cu, Ni and W really gave oxides, but it gave the metal in 7. It was off by a mean 122 K (23% of the absolute temperature; +89 K with its sign) in 11 lowest reported temperatures of growth, most of all on the nitrides, against 79 K for guessing their median. In 11 temperatures of decomposition, many only bounds and none on Cu or Ni, it was off by 264 K (51%; +264 K), or 135 K (26%; +84 K) with graphite, against 66 K. Those figures count as 650 °C the 2 that didn't grow below that, and the 7 that didn't decompose (1 with graphite).", "Against the tabulated enthalpies of 26 whole reactions of 12 precursors (halides, carbonyls and RuO₄), for each molecule of precursor, the mean absolute error was 1.57 eV (47% of the mean size) in rev-vdW-DF2, 1.59 (47%) in r²SCAN+rVV10, 1.94 (57%) in optB88-vdW and 1.76 (52%) in RPBE. Every one was too far uphill in every method, so the methods' spread doesn't show this error. VASP repeated three of them in all but RPBE, and was a further 0.05 to 0.36 eV uphill (2% to 13% of the error). In rev-vdW-DF2, 93 differences between them of over 0.3 eV (5.1 on average) were 15% off, and 95% had the right sign. So rev-vdW-DF2 missed our pass mark (0.5 eV and 15%). For 3 that burn two precursors' ligands, the mean absolute error was 5.53 eV (8.9% of the mean size) in rev-vdW-DF2, 4.46 (7.1%) in r²SCAN+rVV10, 5.67 (9.1%) in optB88-vdW and 4.88 (7.8%) in RPBE. So rev-vdW-DF2 missed our pass mark (the same).", "Against 15 barriers of small molecules on Ru, Rh, Ir and NiAl, derived from measurements (three are those of functionals that match molecular beams, one of them RPBE), the mean absolute error was 0.41 eV (46% of the mean size) in rev-vdW-DF2, 0.50 (55%) in r²SCAN+rVV10, 0.35 (39%) in optB88-vdW and 0.16 (18%) in RPBE. On average rev-vdW-DF2 put the 7 from the gas 0.56 eV (77%) too low, the 5 splittings on the surface 0.29 eV (31%) too low and the 3 recombinations 0.28 eV (22%) too high. In rev-vdW-DF2, 29 differences between them of over 0.2 eV (0.87 on average) were 58% off, and 86% had the right sign. So rev-vdW-DF2 missed our pass mark (0.2 eV and 25%, with differences under 50% off and 85% right in sign). RPBE met it. Trends between faces are barely tested. No measured case had a halogen, a precursor or a large ligand, or was on Mo or a silicide.", "Against 9 binding energies of H, O and small molecules on Ru, Rh and Ir, derived from measurements, the mean absolute error was 0.33 eV (29% of the mean size) in rev-vdW-DF2, 0.49 (43%) in r²SCAN+rVV10, 0.33 (29%) in optB88-vdW and 0.29 (25%) in RPBE. In rev-vdW-DF2, all of them were too strong. RPBE's error is mostly that of NH₃ and two alkanes, which it binds too weakly or not at all. In rev-vdW-DF2, 7 differences between them of over 0.2 eV (0.61 on average) were 25% off, and 100% had the right sign. So rev-vdW-DF2 missed our pass mark (0.2 eV and 25%, with differences under 50% off and 85% right in sign). Trends between faces are barely tested. No measured case had a halogen, a precursor or a large ligand, or was on Mo or a compound."], "this_network": {"fragments": 40, "steps": {"with a saddle": 46, "with no saddle on their lowest proposed path": 3, "with an estimated top": 4, "dropped, since a fragment of theirs falls apart by itself": 7, "left out for want of a value": 2}, "layers": 8, "left_out": ["BH3* + Cl* → BH2* + HCl*", "BCl* + H* → HCl* + B*"]}, "how_steps_are_given": "Each functional's list is the reaction energy and the barrier (electronic, in eV), and log10 of the rate constant per second at 200, 300 and 400 °C. All are for the bare face, and count from reactants that lie apart, so crowding changes them. A rate is the constant times each reactant's coverage, and a landing's is for one site at its dose's pressure. The bonds and the prefactor are rev-vdW-DF2's, and the prefactor goes with the electronic barrier at 300 °C. The lists of fastest steps rank only scissions, chosen transfers and desorption, and not additions or most other reverse steps, which may be faster.", "cycle": {"simulation": "rev-vdW-DF2's at 400 °C", "outcome": "no growth of Mo, with solid B favoured", "route": "A closed route for one unit of film, which doesn't run at any useful rate. It's pieced together from the commonest steps in any of that simulation's cycles, with a preference for taking up a co-reactant and for ordinary by-products.", "net": {"reaction": "MoO2Cl2(g) + 5/3 BH3(g) → Mo(s) + 2/3 BCl3(g) + BH2OH(g) + H2O(g)", "electronic energy, and free energy at 200, 300 and 400 °C with each gas at 1 bar, in eV": {"rev-vdW-DF2": [-2.54, -2.22, -2.21, -2.19], "r²SCAN+rVV10": [-2.7, -2.38, -2.37, -2.35], "optB88-vdW": [-2.22, -1.9, -1.89, -1.87], "RPBE": [-1.99, -1.67, -1.65, -1.63]}, "agreement": "The functionals agree on the sign at 300 °C, where they differ by up to 0.72 eV, or 35% of its mean size.", "by_other_methods": {"about": "Enthalpy at 298 K, partly from measurement. The gases and the solid's free atoms are in each method, in Gaussians, with rev-vdW-DF2's vibrations. The atoms condense by their elements' measured enthalpies of sublimation (CRC Handbook, 2000), and a compound forms from its elements in rev-vdW-DF2. It has no spin–orbit coupling, whose lowering of a heavy atom would put deposition further downhill. No rate or simulation uses it. Against the tabulated enthalpies of 12 reductions of gaseous halides and oxides by H₂, the mean absolute error was 0.46 eV (20% of the mean size) in ωB97M-V, 0.55 (23%) in ωB97M(2) and 0.35 (15%) in CCSD(T). So ωB97M-V missed our pass mark (0.5 eV and 15%). On the 26 reactions by which the slabs' methods were checked, the mean absolute error was 0.72 eV (21% of the mean size) in ωB97M-V, 0.85 (25%) in ωB97M(2) and 0.32 (9.4%) in CCSD(T). On the 3 that burn ligands, the mean absolute error was 1.68 eV (2.7% of the mean size) in ωB97M-V, 1.68 (2.7%) in ωB97M(2) and 0.32 (2.1%) in CCSD(T) (on the 1 that gave a value). No scored case had Rh or Ir.", "enthalpy_at_25_°C_eV": {"CCSD(T)": -3.57, "ωB97M-V": -4.13, "ωB97M(2)": -3.11}}}, "doses": [{"dose": "MoO2Cl2", "sum": "MoO2Cl2(g) + 2/3 B* → MoO2* + 2/3 BCl3(g)", "steps": [{"step": "MoO2Cl2(g) → MoO2Cl2*", "rev-vdW-DF2": [-6.17, 0.0, 3.8, 3.7, 3.7], "r²SCAN+rVV10": [-6.83, 0.0, 3.8, 3.7, 3.7], "optB88-vdW": [-6.05, 0.0, 3.8, 3.7, 3.7], "RPBE": [-4.25, 0.0, 3.8, 3.7, 3.7]}, {"step": "MoO2Cl2* → MoO2Cl* + Cl*, with no saddle by assumption", "note": "Many starts of MoO2Cl2* fell apart as they relaxed on the learned potential PET-MAD, so the simulation lets it split and rejoin with no saddle, beside any path that has one. DFT didn't test that.", "reaction_energy_eV": {"rev-vdW-DF2": -0.64, "r²SCAN+rVV10": -0.72, "optB88-vdW": -0.68, "RPBE": -0.75}}, {"step": "MoO2Cl* → MoO2* + Cl*", "rev-vdW-DF2": [-0.06, 0.26, 10.3, 10.8, 11.1], "r²SCAN+rVV10": [-0.07, 0.32, 9.7, 10.2, 10.7], "optB88-vdW": [-0.07, 0.22, 10.6, 11.1, 11.4], "RPBE": [-0.01, 0.18, 11.1, 11.4, 11.7], "bonds_at_the_saddle": "Mo–Cl 3.59 Å", "log10_prefactor": 13.0}, {"step": "Cl* + B* → BCl*", "times": "2/3", "rev-vdW-DF2": [0.76, 0.78, 3.3, 4.7, 5.8], "r²SCAN+rVV10": [0.93, 0.93, 1.8, 3.5, 4.7], "optB88-vdW": [0.79, 0.81, 3.0, 4.5, 5.5], "RPBE": [0.75, 0.81, 3.0, 4.5, 5.6], "bonds_at_the_saddle": "B–Cl 1.93 Å", "log10_prefactor": 11.6}, {"step": "BCl* + Cl* → BCl2*", "times": "2/3", "rev-vdW-DF2": [1.36, 1.44, -3.0, -0.3, 1.6], "r²SCAN+rVV10": [1.56, 1.65, -5.2, -2.2, 0.0], "optB88-vdW": [1.28, 1.37, -2.2, 0.3, 2.1], "RPBE": [1.26, 1.39, -2.5, 0.1, 2.0], "bonds_at_the_saddle": "Cl–B 2.21 Å", "log10_prefactor": 12.4}, {"step": "BCl2* + Cl* → BCl3*", "times": "2/3", "rev-vdW-DF2": [0.47, 0.52, 6.6, 7.6, 8.3], "r²SCAN+rVV10": [0.54, 0.59, 5.8, 6.9, 7.7], "optB88-vdW": [0.46, 0.5, 6.8, 7.7, 8.4], "RPBE": [0.47, 0.5, 6.8, 7.8, 8.4], "bonds_at_the_saddle": "Cl–B 2.30 Å", "log10_prefactor": 12.1}, {"step": "BCl3* → BCl3(g)", "times": "2/3", "rev-vdW-DF2": [2.58, 2.58, -10.8, -6.2, -3.0], "r²SCAN+rVV10": [2.89, 2.89, -14.1, -8.9, -5.2], "optB88-vdW": [2.62, 2.62, -11.2, -6.5, -3.2], "RPBE": [1.54, 1.54, 0.3, 3.0, 4.9], "log10_prefactor": 16.5}]}, {"dose": "B2H6", "sum": "MoO2* + 5/3 BH3(g) → Mo(s) + BH2OH(g) + H2O(g) + 2/3 B*", "steps": [{"step": "MoO2* → MoO* + O*", "rev-vdW-DF2": [0.47, 1.13, 1.3, 3.4, 4.8], "r²SCAN+rVV10": [0.54, 1.25, 0.0, 2.3, 3.9], "optB88-vdW": [0.49, 1.12, 1.4, 3.5, 4.9], "RPBE": [0.42, 0.93, 3.4, 5.1, 6.3], "bonds_at_the_saddle": "Mo–O 2.90 Å", "log10_prefactor": 13.3}, {"step": "BH3(g) → BH3*", "times": "5/3", "rev-vdW-DF2": [-2.84, 0.0, 0.8, 2.4, 3.6], "r²SCAN+rVV10": [-3.1, 0.0, 0.1, 1.9, 3.2], "optB88-vdW": [-2.64, 0.0, 1.4, 2.9, 4.0], "RPBE": [-2.29, 0.0, 1.3, 2.9, 4.0]}, {"step": "MoO* → Mo(s) + O*, as at a kink, with no saddle by assumption", "reaction_energy_eV": {"rev-vdW-DF2": -0.01, "r²SCAN+rVV10": -0.02, "optB88-vdW": 0.01, "RPBE": 0.3}}, {"step": "BH3* → BH2* + H*", "times": "5/3", "rev-vdW-DF2": [-0.24, 0.27, 10.8, 11.2, 11.5], "r²SCAN+rVV10": [-0.31, 0.26, 10.8, 11.3, 11.6], "optB88-vdW": [-0.23, 0.3, 10.4, 10.9, 11.3], "RPBE": [-0.27, 0.27, 10.8, 11.2, 11.5], "bonds_at_the_saddle": "B–H 1.66 Å", "log10_prefactor": 13.6}, {"step": "BH2* → BH* + H*", "times": "5/3", "rev-vdW-DF2": [0.14, 0.47, 8.8, 9.6, 10.2], "r²SCAN+rVV10": [0.1, 0.46, 8.9, 9.6, 10.2], "optB88-vdW": [0.12, 0.49, 8.6, 9.4, 10.0], "RPBE": [0.09, 0.47, 8.7, 9.5, 10.1], "bonds_at_the_saddle": "B–H 1.82 Å", "log10_prefactor": 13.7}, {"step": "BH* → B* + H*", "times": "2/3", "rev-vdW-DF2": [0.05, 0.48, 7.9, 8.6, 9.2], "r²SCAN+rVV10": [-0.05, 0.43, 8.4, 9.1, 9.6], "optB88-vdW": [0.07, 0.53, 7.4, 8.2, 8.8], "RPBE": [0.03, 0.5, 7.6, 8.4, 9.0], "bonds_at_the_saddle": "B–H 1.86 Å", "log10_prefactor": 12.8}, {"step": "H* + O* → OH*", "times": "3", "rev-vdW-DF2": [0.62, 1.49, -1.9, 0.8, 2.7], "r²SCAN+rVV10": [0.64, 1.62, -3.3, -0.3, 1.7], "optB88-vdW": [0.6, 1.54, -2.4, 0.4, 2.3], "RPBE": [0.4, 1.41, -1.1, 1.5, 3.3], "bonds_at_the_saddle": "O–H 1.35 Å", "log10_prefactor": 13.9}, {"step": "BH* + OH* → BHOH*", "rev-vdW-DF2": [0.09, 0.58, 6.1, 7.1, 7.9], "r²SCAN+rVV10": [0.16, 0.63, 5.5, 6.7, 7.5], "optB88-vdW": [0.14, 0.62, 5.6, 6.7, 7.6], "RPBE": [0.16, 0.73, 4.4, 5.8, 6.7], "bonds_at_the_saddle": "B–O 1.98 Å", "log10_prefactor": 12.2}, {"step": "BHOH* + H* → BH2OH*", "rev-vdW-DF2": [0.21, 0.38, 8.7, 9.4, 9.9], "r²SCAN+rVV10": [0.29, 0.44, 8.0, 8.8, 9.4], "optB88-vdW": [0.19, 0.34, 9.1, 9.7, 10.2], "RPBE": [0.26, 0.36, 8.9, 9.5, 10.0], "bonds_at_the_saddle": "B–H 1.72 Å", "log10_prefactor": 12.7}, {"step": "BH2OH* → BH2OH(g)", "rev-vdW-DF2": [1.91, 1.91, -3.1, 0.4, 2.9], "r²SCAN+rVV10": [2.19, 2.19, -6.1, -2.0, 0.8], "optB88-vdW": [1.76, 1.76, -1.5, 1.8, 4.0], "RPBE": [1.16, 1.16, 4.9, 7.0, 8.5], "log10_prefactor": 17.2}, {"step": "2 OH* → H2O* + O*", "rev-vdW-DF2": [0.44, 0.44, 8.8, 9.7, 10.4], "r²SCAN+rVV10": [0.56, 0.56, 7.6, 8.7, 9.5], "optB88-vdW": [0.51, 0.51, 8.1, 9.1, 9.9], "RPBE": [0.54, 0.54, 7.8, 8.9, 9.7], "bonds_at_the_saddle": "O–H 1.13 Å, H–O 1.32 Å", "log10_prefactor": 13.6}, {"step": "H2O* → H2O(g)", "rev-vdW-DF2": [0.77, 0.77, 7.4, 8.6, 9.5], "r²SCAN+rVV10": [0.89, 0.89, 6.1, 7.6, 8.6], "optB88-vdW": [0.77, 0.77, 7.4, 8.7, 9.5], "RPBE": [0.41, 0.41, 11.2, 11.8, 12.2], "log10_prefactor": 15.4}]}]}, "competing_reactions": {"fastest_steps_of_each_reactant_and_ligand": {"MoO2Cl2*": [{"step": "MoO2Cl2* → MoO2Cl* + Cl*", "rev-vdW-DF2": [-0.64, 0.1, 12.0, 12.2, 12.3], "r²SCAN+rVV10": [-0.72, 0.13, 11.7, 11.9, 12.1], "optB88-vdW": [-0.68, 0.08, 12.2, 12.3, 12.4], "RPBE": [-0.75, 0.0, 13.0, 13.1, 13.1], "bonds_at_the_saddle": "Mo–Cl 2.88 Å", "log10_prefactor": 13.1}, {"step": "MoO2Cl2* → MoOCl2* + O*", "rev-vdW-DF2": [-0.16, 0.56, 7.3, 8.3, 9.1], "r²SCAN+rVV10": [-0.16, 0.64, 6.5, 7.6, 8.5], "optB88-vdW": [-0.18, 0.5, 7.9, 8.8, 9.5], "RPBE": [-0.22, 0.38, 9.3, 10.0, 10.4], "bonds_at_the_saddle": "Mo–O 2.74 Å", "log10_prefactor": 13.3}, {"step": "MoO2Cl2* + B* → MoO2Cl* + BCl*", "rev-vdW-DF2": [0.13, 0.82, 4.2, 5.7, 6.7], "r²SCAN+rVV10": [0.21, 0.93, 3.0, 4.7, 5.9], "optB88-vdW": [0.11, 0.84, 4.0, 5.6, 6.6], "RPBE": [0.01, 0.81, 4.3, 5.8, 6.8], "bonds_at_the_saddle": "Mo–Cl 3.56 Å, Cl–B 2.10 Å", "log10_prefactor": 12.9}, {"step": "MoO2Cl2* → MoO2Cl2(g)", "rev-vdW-DF2": [6.17, 6.17, -46.4, -35.1, -27.2], "r²SCAN+rVV10": [6.83, 6.83, -53.4, -40.9, -32.1], "optB88-vdW": [6.05, 6.05, -45.2, -34.1, -26.3], "RPBE": [4.25, 4.25, -26.0, -18.3, -12.8], "log10_prefactor": 19.1}], "BH3*": [{"step": "BH3* → BH2* + H*", "values": "as above"}, {"step": "BH3* → BH3(g)", "rev-vdW-DF2": [2.84, 2.84, -13.5, -8.2, -4.6], "r²SCAN+rVV10": [3.1, 3.1, -16.3, -10.5, -6.5], "optB88-vdW": [2.64, 2.64, -11.3, -6.5, -3.1], "RPBE": [2.29, 2.29, -7.6, -3.4, -0.5], "log10_prefactor": 16.7}]}, "the_precursor_alone": {"about": "One dose and purge of the precursor on the clean face at 400 °C, in rev-vdW-DF2's simulation.", "gases_given_off_less_taken_up_per_nm2": {"MoO2Cl2(g)": -4.8, "MoOCl3(g)": 2.1, "MoCl4(g)": 0.018}, "left_on_each_nm2": {"MoO2Cl*": 3.0, "Mo*": 0.97, "O*": 0.96, "MoO2*": 0.17, "Cl*": 0.071}, "doubt": "For its gases to leave at 400 °C, the model's crowding has to weaken their binding: MoOCl3's by at least 4.7 eV. On a real face they may stay, or react in another way.", "one_of_its_routes": "1/5 Mo(s) + MoO2Cl2(g) → 2/5 MoOCl3(g) + 4/5 MoO2Cl*", "steps": [{"step": "MoO2Cl2(g) → MoO2Cl2*", "values": "as above"}, {"step": "MoO2Cl2* → MoO2Cl* + Cl*, with no saddle by assumption", "values": "as above"}, {"step": "MoO2Cl* → MoOCl* + O*", "times": "1/5", "rev-vdW-DF2": [0.34, 0.93, 3.6, 5.3, 6.6], "r²SCAN+rVV10": [0.4, 1.08, 2.1, 4.1, 5.5], "optB88-vdW": [0.35, 0.89, 4.1, 5.7, 6.9], "RPBE": [0.42, 0.63, 6.8, 8.0, 8.8], "bonds_at_the_saddle": "Mo–O 3.33 Å", "log10_prefactor": 13.5}, {"step": "MoOCl* + 2 Cl* → MoOCl3(g)", "times": "2/5", "note": "No minimum was found for MoOCl3*, whose pieces stand for it.", "rev-vdW-DF2": [7.35, 7.35, -59.2, -45.7, -36.3], "r²SCAN+rVV10": [7.95, 7.95, -65.7, -51.0, -40.8], "optB88-vdW": [7.26, 7.26, -58.3, -45.0, -35.6], "RPBE": [5.57, 5.57, -40.2, -30.0, -22.9], "log10_prefactor": 18.9}, {"step": "Mo(s) + O* → MoO*, as at a kink, with no saddle by assumption", "times": "1/5", "reaction_energy_eV": {"rev-vdW-DF2": 0.01, "r²SCAN+rVV10": 0.02, "optB88-vdW": -0.01, "RPBE": -0.3}}, {"step": "MoO* + Cl* → MoOCl*", "times": "1/5", "rev-vdW-DF2": [-0.07, 0.26, 9.5, 10.0, 10.3], "r²SCAN+rVV10": [-0.07, 0.3, 9.0, 9.6, 10.0], "optB88-vdW": [-0.07, 0.27, 9.4, 9.9, 10.2], "RPBE": [0.01, 0.31, 8.9, 9.5, 9.9], "bonds_at_the_saddle": "Mo–Cl 3.17 Å", "log10_prefactor": 12.3}]}, "by_thermodynamics": {"about": "Each reactant's most favourable overall reaction by itself or with the film, whatever its rate, among the calculated solids and this network's gases, by rev-vdW-DF2's free energy at 300 °C.", "MoO2Cl2": {"reaction": "Mo(s) + MoO2Cl2(g) → MoCl2(s) + MoO2(s)", "electronic energy, and free energy at 200, 300 and 400 °C with each gas at 1 bar, in eV": {"rev-vdW-DF2": [-2.43, -1.24, -1.0, -0.77], "r²SCAN+rVV10": [-2.87, -1.68, -1.44, -1.21], "optB88-vdW": [-2.7, -1.51, -1.27, -1.04], "RPBE": [-0.61, 0.58, 0.81, 1.04]}, "agreement": "The functionals disagree on the sign at 300 °C, where they differ by up to 2.25 eV, or 199% of its mean size."}, "B2H6": {"reaction": "2 Mo(s) + B2H6(g) → 2 MoB(s) + 3 H2(g)", "electronic energy, and free energy at 200, 300 and 400 °C with each gas at 1 bar, in eV": {"rev-vdW-DF2": [-2.15, -3.48, -3.68, -3.89], "r²SCAN+rVV10": [-2.09, -3.41, -3.61, -3.82], "optB88-vdW": [-1.77, -3.1, -3.3, -3.51], "RPBE": [-1.76, -3.09, -3.29, -3.5]}, "agreement": "The functionals agree on the sign at 300 °C, where they differ by up to 0.39 eV, or 11% of its mean size."}}, "decomposition_in_the_gas": {"method": "Single points in Gaussian bases in our DFT code, on PBE0-D3(BJ) structures, for the single steps that a search with the learned potential OrbMol-v2 found likeliest. Saddles have transition-state theory's rates, and bonds that break without one a ceiling, from rejoining at every collision. The rates are for 10 Pa of the vapour in 100 Pa of N2, and are forward ones alone, so less is lost where the products rejoin. Surfaces, chains and routes of several steps aren't counted, and can be far faster. Against 5 measured rates of silanes' and aluminium alkyls' eliminations at high pressure, the rates were off by a mean factor of 18.1 in ωB97M-V, 19.8 in PBE0-D3(BJ) and 86.0 in r²SCAN-D4. As free-energy barriers, in ωB97M-V, 8 differences between them of over 0.2 eV (0.68 on average) were 29% off, and 100% had the right sign. So ωB97M-V missed our pass mark (tenfold, with differences under 50% off and 85% right in sign). No transition metal's rate was checked, nor the slowing at low pressure. These rates aren't in the simulation.", "MoO2Cl2": {"fastest_at_400_°C": "MoO2Cl2 → MoO2Cl + Cl", "log10 of a ceiling on the calculated channels' forward rate per second at 200, 300 and 400 °C": {"ωB97M-V": [-27.8, -20.4, -15.4], "PBE0-D3(BJ)": [-28.8, -21.3, -16.1], "r²SCAN-D4": [-30.6, -22.7, -17.2], "ωB97M(2)": [-29.0, -21.4, -16.2], "CCSD(T)": [-27.8, -20.5, -15.4]}}, "B2H6": {"fastest_at_400_°C": "BH3 → BH + H2", "doubts": ["These are the rates of the route through single BH3 alone, and neither the vapour's rate nor a ceiling on it: at 300 °C it's mostly oligomers, which may decompose far faster by themselves.", "The splitting of B2H6 isn't counted as decomposition. In ωB97M-V, under 0.1% of the formula units in 10 Pa are single BH3 at 100 °C, and 12.3% at 400 °C. The total lacks their reactions with each other, and the oligomers' own channels."], "log10 of the calculated channels' forward rate per second at 200, 300 and 400 °C": {"ωB97M-V": [-31.9, -23.5, -17.6], "PBE0-D3(BJ)": [-34.6, -25.7, -19.4], "r²SCAN-D4": [-33.9, -25.1, -19.0], "ωB97M(2)": [-32.9, -24.3, -18.2], "CCSD(T)": [-30.6, -22.4, -16.6]}}}}, "simulated_growth": {"about": "Simulated every 25 °C. Growth is the metal's atoms a nm² in the last cycle, and counts from 0.15. It's unlimited, as in chemical vapour deposition, if it's over 30 or if a dose of the precursor by itself still deposits over a quarter as much after 200 to 1,900 s of it, on the shared steps, which lack any traps or routes that this cycle's add. That deposit may then still be changing, by tenfold or more. What one reactant deposits otherwise is named at about that share, and etching is a net loss of the metal. Such rates assume an endless supply of gas. Self-limited growth needn't be saturated, since the cycle may clear the residues that stop a reactant by itself. A window is where growth is self-limited, the metal's share of the deposit is within 9 at.% of the film's, the precursor doesn't go on depositing with its residues, and no foreign solid is named. One is named only if it's favoured at the end of every dose (in unlimited growth, of the precursor's), among the elements and the incomplete set of compounds, nearly all binary, that were calculated. The face also has to hold over one atom a nm² of each of its foreign elements, even if only in whole ligands, so a solid may be favoured within a window too. Of several, the one that gains most for each of its atoms is named, though another may be more stable. All four functionals put every checked deposition from a halide, a carbonyl or RuO4 too far uphill, by about half of its enthalpy's mean size, so a lack of growth, or etching, may be false even where they agree.", "doubt": "MoO2Cl or MoO3 leaves as fast as its vapour pressure in the model allows at 450 and 625 to 650 °C in rev-vdW-DF2; 500 to 550 °C in r²SCAN+rVV10; 475 to 550 °C in optB88-vdW. That rate is an upper bound, and the pressure can be several powers of ten off, so any etching, onset or end of growth there is unsure. In rev-vdW-DF2 at 125 to 650 °C the cycles leave over 1.5 units of adsorbed oxide on each nm². Its crowding is from DFT's layers, which from 5 or 6 units a nm² are two storeys of linked oxide, so a real face may go on oxidising. Those curves are unsure among O*, and any oxyhalides keep their footprints. Near or below the simulated amounts of B*, DFT's layers rebuild the face or react, so their saturation is unsure, and a real face may go on reacting.", "rev-vdW-DF2": {"outcomes": {"50 to 125 °C": "no growth of Mo, with solid B2O3 favoured", "150 to 325 °C": "no growth of Mo, with solid B6O favoured", "350 to 500 °C": "no growth of Mo, with solid B favoured", "525 to 550 °C": "no growth of Mo, with solid B6O favoured", "575 to 650 °C": "no growth of Mo, with solid B2O3 favoured"}, "°C": [100, 150, 200, 250, 300, 350, 400], "Mo in a cycle": [0, 0, 0, 0, 0, 0, 0], "Mo from the precursor alone": [0, 0, 0, -0.016, -0.0056, 0, 0], "at_400_°C_where_the_cycles_give_no_growth": {"left_on_each_nm2": {"B*": 24, "MoO2*": 8.1, "O*": 4.7, "Mo*": 0.97}, "most_limiting_step": "The face is still slowly filling with O, of which the doses remove less than they bring."}}, "r²SCAN+rVV10": {"outcomes": {"50 to 125 °C": "no growth of Mo, with solid B2O3 favoured", "150 to 300 °C": "no growth of Mo, with solid B6O favoured", "325 °C": "no growth of Mo, with solid B2O3 favoured", "350 to 400 °C": "no growth of Mo, with solid B6O favoured", "425 to 525 °C": "no growth of Mo, with solid B favoured", "550 to 575 °C": "no growth of Mo, with solid B6O favoured", "600 °C": "no growth of Mo, with solid B2O3 favoured", "625 to 650 °C": "etching, with solid B2O3 favoured"}, "°C": [100, 150, 200, 250, 300, 350, 400], "Mo in a cycle": [0, 0, 0, 0, 0, 0, 0.0092], "Mo from the precursor alone": [0, 0, 0, -0.011, -0.011, 0, -0.006], "at_400_°C_where_the_cycles_give_no_growth": {"left_on_each_nm2": {"B*": 25, "O*": 7.8, "MoO2*": 7.3, "Mo*": 0.56}}}, "optB88-vdW": {"outcomes": {"50 to 100 °C": "no growth of Mo, with solid B2O3 favoured", "125 to 225 °C": "no growth of Mo, with solid B6O favoured", "250 to 300 °C": "no growth of Mo, with solid B2O3 favoured", "325 to 375 °C": "no growth of Mo, with solid B6O favoured", "400 to 475 °C": "no growth of Mo, with solid B favoured", "500 to 525 °C": "no growth of Mo, with solid B6O favoured", "550 to 650 °C": "no growth of Mo, with solid B2O3 favoured"}, "°C": [100, 150, 200, 250, 300, 350, 400], "Mo in a cycle": [0, 0, 0, 0, 0, 0, 0], "Mo from the precursor alone": [0, 0, -0.016, -0.018, 0, 0, 0], "at_400_°C_where_the_cycles_give_no_growth": {"left_on_each_nm2": {"B*": 24, "MoO2*": 7.8, "O*": 6.0, "Mo*": 1.2}, "most_limiting_step": "The face is still slowly filling with O, of which the doses remove less than they bring."}}, "RPBE": {"outcomes": {"50 to 100 °C": "no growth of Mo, with solid MoB2 favoured", "125 to 225 °C": "no growth of Mo, with solid B6O favoured", "250 to 425 °C": "no growth of Mo, with solid B favoured", "450 to 550 °C": "etching, with solid B favoured", "575 °C": "etching, with solid B6O favoured", "600 to 650 °C": "etching, with solid MoB favoured"}, "°C": [100, 150, 200, 250, 300, 350, 400], "Mo in a cycle": [0, 0, 0, 0, 0, 0, -0.036], "Mo from the precursor alone": [0, 0, 0, 0, 0, 0, -0.038], "at_400_°C_where_the_cycles_give_no_growth": {"left_on_each_nm2": {"B*": 24, "MoO2Cl*": 2.3, "Mo*": 1.9, "O*": 1.3}}}, "rev-vdW-DF2, if every adsorbate crowds every other": {"50 to 100 °C": "no growth of Mo, with solid MoB favoured", "125 to 375 °C": "no growth of Mo, with solid B2O3 favoured", "400 to 425 °C": "no growth of Mo, with solid MoB favoured", "450 to 650 °C": "no growth of Mo, with solid MoB2 favoured"}, "rev-vdW-DF2, if a metal atom can join or leave the film with one halogen, as at a kink": {"50 to 125 °C": "no growth of Mo, with solid B2O3 favoured", "150 to 325 °C": "no growth of Mo, with solid B6O favoured", "350 to 500 °C": "no growth of Mo, with solid B favoured", "525 to 550 °C": "no growth of Mo, with solid B6O favoured", "575 to 650 °C": "no growth of Mo, with solid B2O3 favoured"}}, "one_simulated_cycle": {"about": "Cycle 100 of rev-vdW-DF2's simulation at 400 °C, on each nm². Only the largest amounts are given.", "doses": [{"dose": "MoO2Cl2", "gases_given_off_less_taken_up": {}, "left_after_its_purge": {"B*": 24, "MoO2*": 8.1, "O*": 4.7, "Mo*": 0.97}}, {"dose": "B2H6", "gases_given_off_less_taken_up": {}, "left_after_its_purge": {"B*": 24, "MoO2*": 8.1, "O*": 4.7, "Mo*": 0.97}}]}, "simulated_window_up_to_400_°C": {"rev-vdW-DF2": "none", "r²SCAN+rVV10": "none", "optB88-vdW": "none", "RPBE": "none", "agreement": "No functional has one.", "rev-vdW-DF2, if every adsorbate crowds every other": "none", "rev-vdW-DF2, if the steps whose tops weren't found have no barrier": "none", "rev-vdW-DF2, if a metal atom can join or leave the film with one halogen, as at a kink": "none"}}